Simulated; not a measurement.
{"formula": "Cs2(UO2)2(SO4)3", "space_group": "P-42_1m", "property": "refractive index and optical absorption", "method": {"name": "r²SCAN by independent particles, moved to HSE06's gap, without excitons, local fields, phonons or spin–orbit coupling", "program": "dft", "known_error": "In our tests on 54 crystals with direct gaps over 1.2 eV, it missed the refractive index measured below the gap by 3% on average, while Abbe numbers were about a quarter too high, and absorption near the edge was often only half the measured."}, "notes": ["With an empty 5f shell, the real absorption can begin far under HSE06's gap. UO₃'s begins about 1 eV under it (Wei et al., Chem. Sci. 16, 6744, 2025), and uranyl salts absorb from 2.5 eV (Skrodzki et al., Sci. Rep. 8, 11629, 2018), though our HSE06 gives UO₂F₂ a gap of 5.0 eV. If p, d or f levels of uranium form a band edge, spin–orbit coupling mixes them, which can brighten a weak or forbidden transition, though not one that parity forbids. r²SCAN misplaces the f levels of uranium, so the transitions from or to them are unreliable.", "The onsets share the error of HSE06's gap.", "The remaining notes are on the crystal's structure and ground state.", "Where empty 5f levels set the gap, that in r²SCAN can be far narrower than a hybrid functional's, and we haven't tested it against measurement.", "With spin–orbit coupling a gap in r²SCAN is usually too narrow, so it needn't be nearer the real one than the gap without."], "caution": "Some of these results are doubtful; see the notes after them.", "structure": {"cell": {"a": 9.689, "c": 8.188}, "sites": [["Cs", "2a", 0, 0, 0], ["Cs", "2c", 0, 0.5, 0.135], ["U", "4e", 0.1941, 0.6941, 0.6373], ["S", "2b", 0, 0, 0.5], ["S", "4e", 0.3329, 0.8329, 0.2528], ["O", "4e", 0.1113, 0.6113, 0.4727], ["O", "4e", 0.2431, 0.7431, 0.1604], ["O", "4e", 0.2765, 0.7765, 0.8049], ["O", "4e", 0.3161, 0.8161, 0.432], ["O", "8f", 0.0188, 0.3055, 0.7889], ["O", "8f", 0.0827, 0.09, 0.3928]], "relaxed_in": "r²SCAN", "starting_structure": "a measured one from the Crystallography Open Database"}, "values": {"refractive_index_at_long_wavelengths": 1.69, "electronic_permittivity": 2.84, "refractive_index_at_589_nm": 1.71, "refractive_index_at_589_nm_by_polarisation": {"across c": 1.7, "along c": 1.73}, "birefringence_at_long_wavelengths": 0.034, "birefringence_at_589_nm": 0.03, "abbe_number": 34, "onset_of_direct_absorption_at_1_per_μm_eV": 4.26, "onset_above_band_gap_eV": 0.02, "onset_of_direct_absorption_at_10_per_μm_eV": 4.42, "direct_absorption_at_589_nm_per_μm": 0, "efficiency_of_an_ideal_solar_cell_0.5_μm_thick_by_direct_absorption_percent": 0.0}, "measured": ["Measured: refractive index 1.615 (at 589 nm, least principal value).", "Measured: refractive index 1.643 (at 589 nm, middle principal value)."], "ground_state": {"method": "r²SCAN", "program": "dft", "energy_above_hull_meV_per_atom": 0, "magnetic_order": "none"}, "notes_on_the_results": {"notes": ["Every transition is moved up by 1.75 eV, which makes the least direct gap 4.24 eV, as in HSE06. That is also its band gap.", "The transition across r²SCAN's least direct gap, at Z, is weak: its Kane energy 2|p|²/m is 0.01 eV, as a mean over polarisations (0.02 across c and 0.00 along c). That is summed over the 3 transitions within about 0.03 eV of the lowest. No transition at that point up to 3.0 eV higher has a mean Kane energy of 1 eV.", "The polarisations' onsets lie close together: their spread, from where one reaches 1 per μm to where all do, is 0.04 eV.", "Up to 11 eV, the mean ε₂, smoothed by 0.1 eV, has peaks of 1.7 at 4.7 eV, 0.72 at 6.4 eV, 1.5 at 8.4 eV and 1.5 at 9.9 eV.", "Spin–orbit coupling, which is left out, narrows the least direct gap by 0.24 eV, and may move the onsets by as much.", "A uranyl group also absorbs light from about 2.5 eV (Skrodzki et al., 2018, Sci. Rep. 8, 11629), by an excitation within the group, which a band gap leaves out.", "The remaining notes are on the crystal's structure and ground state.", "The ground state's band edges weren't searched for again with spin–orbit coupling, so its gap with that may be too wide."]}, "run_times": {"this_property": ["HSE06 single point with band energies (46 atoms, 3×3×3 k-mesh, bands at 5 k-points): 8.3 min on 32 vCPUs (AMD EPYC).", "r²SCAN single point with independent-particle optics (46 atoms, 24 k-points, 12-point k-mesh for the optics, 363 bands, k·p interpolation between the k-points): 4.1 min on 4 vCPUs (AMD EPYC).", "r²SCAN single point with independent-particle optics (46 atoms, 24 k-points, 1 k-point for the optics, 117 empty bands): 2.9 min on 4 vCPUs (AMD EPYC).", "Together these used 4.9 vCPU-hours."]}}